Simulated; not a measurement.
{"formula": "LiCuP3O9", "space_group": "P-1", "property": "relaxed structure and formation energy", "method": {"name": "r²SCAN", "program": "dft", "known_error": "On oxides and halides in our tests, it missed measured formation enthalpies by 0.07 eV per atom and volumes by 1% on average. Its competing phases and elements may have used any of our builds. Put on one zero, their energies agreed within 0.13 meV per atom in nine of ten, but about one magnetic run in fifty ended in another state."}, "notes": ["A learned potential took the relaxation's first steps, and DFT finished it. No distortion of lower symmetry was looked for, except any that an order of spins or orbitals brings, so the crystal may be unstable against one.", "The hull is built from a list of measured and predicted phases of these elements, in the same method. Most of those were relaxed by a learned potential and then loosely by DFT, which in a few left the potential's cell as it was.", "In our tests the cohesive energies of 22 transition metals missed by 0.4 eV per atom on average, and a compound carries its elements' errors in proportion.", "A label such as Li1 counts that element's sites, in the structure's order.", "The formation energy is relative to bcc Li, fcc Cu, black P (measured enthalpies usually start from red P or else from white P, which lies higher) and O₂ molecules.", "A real form can lie above another if it is made at high pressure or temperature. DFT can also misrank two forms, as r²SCAN puts rutile above anatase, and hcp Co above bcc.", "r²SCAN can choose the wrong magnetic order, or give one to a crystal that really has none."], "caution": "Some of these results are doubtful; see the notes after them.", "structure": {"cell": {"a": 9.401, "b": 9.463, "c": 9.493, "alpha": 106.28, "beta": 106.5, "gamma": 112.12}, "sites": [["Li", "2i", 0.1388, 0.3379, 0.1825], ["Li", "2i", 0.1521, 0.5682, 1.0023], ["Cu", "2i", 0.2413, 0.7307, 0.7833], ["Cu", "2i", 0.3981, 0.2066, 0.2844], ["P", "2i", 0.0168, 0.646, 0.399], ["P", "2i", 0.0781, 0.8345, 0.2041], ["P", "2i", 0.1829, 0.0697, 0.911], ["P", "2i", 0.3126, 0.4175, 0.577], ["P", "2i", 0.453, 0.715, 0.3452], ["P", "2i", 0.4896, 0.104, 0.8529], ["O", "2i", 0.0064, 0.6744, 0.0554], ["O", "2i", 0.0579, 0.517, 0.751], ["O", "2i", 0.0653, 0.114, 0.7938], ["O", "2i", 0.112, 0.8003, 0.3631], ["O", "2i", 0.1065, 0.8843, 0.8574], ["O", "2i", 0.1325, 0.3244, 0.5796], ["O", "2i", 0.1379, 0.6697, 0.5536], ["O", "2i", 0.2375, 0.9815, 0.2399], ["O", "2i", 0.2343, 0.1859, 0.0839], ["O", "2i", 0.2888, 0.5748, 0.2058], ["O", "2i", 0.2894, 0.3733, 0.4061], ["O", "2i", 0.3439, 0.1414, 0.8727], ["O", "2i", 0.3423, 0.7572, 0.0069], ["O", "2i", 0.3934, 0.3202, 0.653], ["O", "2i", 0.4079, 0.5997, 0.7004], ["O", "2i", 0.4592, 0.7702, 0.5103], ["O", "2i", 0.4465, 0.9268, 0.8258], ["O", "2i", 0.4856, 0.1212, 0.6914]], "relaxed_in": "r²SCAN", "before_relaxation": {"source": "a measured one from the Crystallography Open Database", "space_group": "P-1", "cell": {"a": 9.379, "b": 9.419, "c": 9.485, "alpha": 106.8, "beta": 106.25, "gamma": 111.73}, "sites": [["Li", "2i", 0.1374, 0.339, 0.1844], ["Li", "2i", 0.1546, 0.5662, 0.9996], ["Cu", "2i", 0.243, 0.7299, 0.7821], ["Cu", "2i", 0.4004, 0.2064, 0.2847], ["P", "2i", 0.0162, 0.65, 0.4], ["P", "2i", 0.0776, 0.8358, 0.2054], ["P", "2i", 0.1848, 0.0692, 0.9096], ["P", "2i", 0.3118, 0.4141, 0.5772], ["P", "2i", 0.451, 0.7152, 0.3443], ["P", "2i", 0.4913, 0.1048, 0.8524], ["O", "2i", 0.0066, 0.676, 0.0564], ["O", "2i", 0.0586, 0.5149, 0.7484], ["O", "2i", 0.0657, 0.1113, 0.7933], ["O", "2i", 0.1104, 0.8035, 0.3636], ["O", "2i", 0.1099, 0.8837, 0.8568], ["O", "2i", 0.1324, 0.3194, 0.5783], ["O", "2i", 0.1358, 0.6717, 0.5541], ["O", "2i", 0.2356, 0.9834, 0.2416], ["O", "2i", 0.2375, 0.1856, 0.0825], ["O", "2i", 0.2866, 0.5746, 0.206], ["O", "2i", 0.291, 0.3685, 0.4072], ["O", "2i", 0.3428, 0.1389, 0.8678], ["O", "2i", 0.3442, 0.7551, 0.0057], ["O", "2i", 0.3972, 0.3225, 0.6564], ["O", "2i", 0.4017, 0.5975, 0.6969], ["O", "2i", 0.459, 0.7716, 0.5098], ["O", "2i", 0.459, 0.9275, 0.8253], ["O", "2i", 0.4894, 0.1216, 0.6919]]}}, "values": {"formation_energy_eV_per_atom": -2.146, "energy_above_hull_meV_per_atom": 11, "cohesive_energy_eV_per_atom": 5.09, "band_gap_eV": 1.52, "gap_is_direct": false, "least_direct_gap_eV": 1.53, "density_g_per_cm3": 3.02, "volume_Å3_per_atom": 12.05, "magnetic_order": "ferromagnetic", "kind_of_order_is_decided_in_this_method": false, "net_moment_μB_per_formula_unit": 1.0, "dimensions_of_bonding": 3, "is_polar": false, "nearest_neighbours_Å": {"P–O": 1.47, "Cu–O": 1.92, "Li–O": 1.96}, "neighbours": {"Li1": "6 O (5 at 2.04 to 2.30 and 1 at 2.79 Å) [LiO₆ octahedron, uneven bonds, angles 76 to 106°]", "Li2": "5 O at 1.96 to 2.13 Å [LiO₅ square pyramid]", "Cu1 and Cu2": "6 O (4 at 1.92 to 1.98 and 2 at 2.35 to 2.52 Å) [CuO₆ octahedron, uneven bonds, angles 77 to 102°]", "P1, P2, P3, P4, P5 and P6": "4 O at 1.47 to 1.61 Å", "O1": "1 P at 1.49 Å and 3 Li (1 at 2.01, 1 at 2.07 and 1 at 2.23 Å)", "O2": "1 P at 1.51 Å, 1 Cu at 1.97 Å and 2 Li at 2.13 and 2.79 Å", "O3, O4, O6, O12, O14 and O18": "2 P at 1.58 to 1.61 Å (131 to 142° apart)", "O5": "1 P at 1.48 Å, 1 Li at 2.30 Å and 1 Cu at 2.35 Å", "O7, O8 and O16": "1 P at 1.47 to 1.48 Å and 1 Cu at 1.92 Å (P–O–Cu 134 to 161°)", "O9 and O13": "1 P at 1.50 to 1.51 Å, 1 Cu at 1.96 to 1.98 Å and 1 Li at 1.97 to 2.11 Å", "O10": "1 P at 1.49 Å and 2 Li at 1.96 and 2.06 Å", "O11": "1 P at 1.48 Å, 1 Li at 2.04 Å and 1 Cu at 2.39 Å", "O15 and O17": "1 P at 1.49 to 1.50 Å and 2 Cu (1 at 1.94 to 1.97 and 1 at 2.50 to 2.52 Å)"}, "shortest_distances_of_other_pairs_Å": {"Li–Li": 2.64, "Li–Cu": 3.03, "Cu–Cu": 3.49}, "lowest_mixture_of_other_formulas": [{"formula": "Li2CuP4O12", "space_group": "P-1", "share_of_atoms": 0.679, "formation_energy_eV_per_atom": -2.228, "structure_is_from": "the Materials Project"}, {"formula": "CuP2O6", "space_group": "C2/c", "share_of_atoms": 0.321, "formation_energy_eV_per_atom": -1.973, "structure_is_from": "the Materials Project"}], "energy_above_that_mixture_meV_per_atom": 0}, "measured": ["Measured at an unlisted temperature: a = 9.379 Å, b = 9.419 Å, c = 9.485 Å, α = 106.80°, β = 106.25° and γ = 111.73° (Laügt and Durif, Acta Crystallographica B, 1974; COD 1007028). The relaxed volume is 0.6% larger. In the measured cell, the relaxed fractional coordinates put every atom within 0.12 Å of its measured place.", "Measured: volume 11.98 Å³/atom (diffraction)."], "notes_on_the_results": {"notes": ["Its formula gives only the ratio of its atoms. Judged by their distances, some form P6O18 groups.", "Another state ties with parallel spins, which are shown by convention.", "The lowest orders that were compared lie within 1 meV per magnetic atom of each other, so in this method the crystal would order only below about 10 K, if at all, unless other pairs of spins couple more strongly.", "Through its 6 O, Li1 shares edges with 2 Li and 2 Cu, and corners with 6 P. Through its 5 O, Li2 shares edges with 3 Li and 1 Cu, and corners with 5 P. Through its 6 O, Cu1 shares edges with 2 Li and 1 Cu, and corners with 6 P. Through its 6 O, Cu2 shares edges with 1 Li and 1 Cu, and corners with 6 P. Through its 4 O, each P shares corners with 1 to 3 Li, 1 to 3 Cu and 2 P (P–O–P 131 to 142°).", "The crystal lies 11 meV per atom above another structure of this formula, a measured one (COD 2107407) in space group P2_12_12_1. That structure has a formation energy of −2.157 eV per atom and 11.0 Å³ per atom, and is listed with 56 atoms in its primitive cell. On its own mesh of k-points, that structure's gap is 1.6 eV in r²SCAN (a full calculation may find another magnetic order, and a gap that differs by about 1 eV).", "The relaxed crystal is itself among the listed phases, one from the Materials Project, and the Materials Project or the COD lists a sample in its space group.", "The magnetic order is undecided, since the lowest states are too close to rank with confidence.", "The gap depends on the order: in r²SCAN and on the same k-points, another state, with opposed spins and no net moment, has a gap that is 0.06 eV wider.", "The band gap is indirect, from the zone-boundary point k = (0, 0.5, 0) to Γ. Both edges of the gap belong to the minority spin. The least direct gap within one spin lies at a point near k = (−0.09, 0.13, 0.16). Here k is in the reciprocal axes of the conventional cell.", "Without a U, the gap in r²SCAN of a compound with moments on an open d shell can be several times too narrow."]}, "run_times": {"relaxation_and_ground_state": ["The learned potential PET-MAD, first guess at the structure, which DFT may not use (56 atoms): 36 s on 4 vCPUs (Intel Xeon).", "r²SCAN single point, 47 runs: from 11 s (56 atoms, 3×3×3 k-mesh, spin-polarised, light settings) to 2.8 min (112 atoms, 32 k-points, spin-polarised) on 16 vCPUs, summing to 34 min.", "r²SCAN relaxation (56 atoms, 3×3×3 k-mesh, spin-polarised, 9 steps): 77 s on 16 vCPUs (Intel Xeon).", "r²SCAN single point with band energies, 2 runs (56 atoms, 4×4×4 k-mesh, spin-polarised): 2.0 min (bands at 45 k-points) and 2.9 min (bands at 77 k-points) on 16 vCPUs (Intel Xeon).", "Together these used 11 vCPU-hours."]}}